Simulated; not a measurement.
{"formula": "MgSiAsP", "space_group": "I2_12_12_1", "property": "point defect", "of": {"defect": "Li on Mg's site"}, "method": {"name": "HSE06 supercell at one k-point, with the atoms held where r²SCAN left them after a search in PBEsol, and corrected for its size", "program": "VASP 6.6.1, with our DFT code for the band gap and the permittivities, and pydefect 0.10.1 for the correction"}, "notes": ["Charges from +1 to −1 were calculated, in a supercell of 48 atoms whose images lie 10.6 Å apart. There, at one mean-value k-point, away from Γ, VASP relaxed nine defect structures with PBEsol, and then, with r²SCAN, the best at each charge that the defect held. A relaxation stops, often at its first step in the second functional, once it is predicted to gain under 4 meV more in the first or 8 meV in the second, and that gain is counted. One that runs out of steps may have up to 50 meV left. The size correction (after Kumagai and Oba) uses a static permittivity of 10.3 to 10.7 by axis.", "Only the nearest neighbours are listed, so longer bonds may be left out.", "The remaining notes are on the crystal's structure and ground state.", "The gap in r²SCAN is typically 20 to 30% too narrow, by our tests."], "caution": "Some of these results are doubtful; see the notes after them.", "structure": {"cell": {"a": 5.78, "b": 5.853, "c": 10.44}, "sites": [["Mg", "4c", 0, 0.25, 0.1172], ["Si", "4c", 0, 0.25, 0.621], ["As", "4a", 0.2838, 0, 0.25], ["P", "4b", 0.25, 0.5452, 0]], "relaxed_in": "r²SCAN", "starting_structure": "a calculated one, made by putting other elements into a structure from the Materials Project or the Crystallography Open Database and relaxing it with the learned potential PET-OMat"}, "values": {"host_band_gap_eV": 1.89, "stable_charges": [0, -1], "transition_levels": [{"charges": "0/-1", "above_valence_band_eV": null, "below_conduction_band_eV": null}]}, "ground_state": {"method": "r²SCAN", "program": "our DFT code", "energy_above_hull_meV_per_atom": 5, "magnetic_order": "none"}, "notes_on_the_results": {"notes": ["VASP then ran HSE06 on three of the defect's structures and on the perfect cell, with the atoms held. Those are the states that were stable in r²SCAN or might become so, and the hybrid hasn't tested any other charge. The valence-band top is the perfect cell's highest level, moved by r²SCAN's step from its k-point to the true top, and the gap of 1.9 eV is HSE06's by our DFT code.", "A carrier is widely spread in the hybrid. In so small a cell its exchange with itself and the size correction then make its level too deep, so that isn't settled. In our tests such acceptors came out 0.15 to 0.35 eV deeper than measured.", "As the Fermi level rises through the gap, the defect's charge goes from 0 to −1. (0/−1) isn't settled, and came out 0.27 eV above the valence-band top and 1.62 eV below the conduction-band bottom. No positive state was found to be stable in the gap (though the crossing (+1/0) lies only 0.09 eV inside the valence band).", "Counting from the valence-band top, the study from r²SCAN's energies, in the same gap, has (0/−1) at 0.14 eV.", "At a charge of −1, it has 2 P at 2.48 Å and 2 As at 2.51 Å, where Mg had 2 P at 2.56 Å and 2 As at 2.60 Å. At a charge of 0, with one unpaired electron and 44% of the atoms' spin on two P and one As, it has 2 P at 2.48 to 2.51 Å and 2 As at 2.51 to 2.56 Å, where Mg had 2 P at 2.56 Å and 2 As at 2.60 Å.", "At a charge of 0 a carrier has a wide orbital, which in so small a cell gains up to 0.12 eV too much by exchange with itself, so it may be bound that much less."], "on_the_method": {"known_error": "Only two deep acceptors' levels were checked, which were 0.06 and 0.13 eV deeper than measured."}}, "run_times": {"this_property": ["Our DFT code, r²SCAN single point (8 atoms, 72 k-points): 10 s on 4 vCPUs (AMD EPYC).", "Our DFT code, HSE06 single point with band energies (8 atoms, 4×4×4 k-mesh, bands at 3 k-points): 42 s on 16 vCPUs (AMD EPYC).", "Our DFT code, r²SCAN single point with band energies (8 atoms, 5×5×5 k-mesh, bands at 4 k-points): 11 s on 4 vCPUs (AMD EPYC).", "Our DFT code, r²SCAN DFPT Γ-point phonons, permittivity and Born charges with their ground state (8 atoms, 96 k-points, further k-points of its own for the field's response): 31 s on 16 vCPUs (AMD EPYC).", "pydefect, finite-size charge corrections, 10 runs: 2 s each on 4 vCPUs (AMD EPYC), summing to 20 s.", "Its runs, timed or not, include those on the perfect crystal, and the semilocal search for the defect's structures."]}}